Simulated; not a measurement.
{"formula": "SnO(SO4)", "space_group": "C2/c", "property": "effective masses", "method": {"name": "r²SCAN without spin–orbit coupling or phonons, as the bare bands' conductivity masses, averaged over each edge's carriers at 300 K", "program": "The DFT code and BoltzTraP2 26.3.1", "known_error": "We have no test on bands as narrow as its holes', whose masses depend strongly on the functional, and whose real carriers often hop as small polarons, while in our tests the electrons' masses of 12 semiconductors were 8% off HSE06's."}, "notes": ["A carrier's mass is the harmonic mean over directions.", "The distance to the next band is the least at one k-point, among the states within 0.1 eV of the edge.", "Values are capped at 50 mₑ. A heavier mass is only rough, and the interpolation's noise can make it far too light.", "Coordinates of k are in the reciprocal axes of the conventional cell.", "The remaining notes are on the crystal's structure and ground state.", "The gap in r²SCAN is typically 20 to 30% too narrow, by our tests."], "structure": {"cell": {"a": 6.978, "b": 8.288, "c": 7.085, "beta": 115.76}, "sites": [["Sn", "4a", 0, 0, 0], ["S", "4e", 0, 0.3361, 0.25], ["O", "4e", 0, 0.9103, 0.25], ["O", "8f", 0.0891, 0.2345, 0.1355], ["O", "8f", 0.1696, 0.4394, 0.4004]], "relaxed_in": "r²SCAN", "starting_structure": "a calculated one from the Alexandria database"}, "values": {"electron_mass_mₑ": 0.63, "electron_masses_by_direction_mₑ": {"at 6° from c": 0.49, "at 6° from the normal to the bc plane": 0.71, "along b": 0.73}, "electron_density_of_states_mass_mₑ": 0.62, "effective_density_of_conduction_states_at_300_K_per_cm3": 1.2e+19, "conduction_bottom_at": "Γ", "distance_to_the_next_conduction_band_eV": 2.63, "hole_mass_mₑ": 7.1, "hole_masses_by_direction_mₑ": {"at 7° from c": 2.9, "at 7° from the normal to the bc plane": 14, "along b": "over 50"}, "hole_density_of_states_mass_mₑ": 14, "effective_density_of_valence_states_at_300_K_per_cm3": 1.3e+21, "valence_top_at": "zone-boundary point k = (0.5, 0.5, 0)", "distance_to_the_next_valence_band_eV": 0.14}, "ground_state": {"method": "r²SCAN", "program": "dft", "energy_above_hull_meV_per_atom": 24, "magnetic_order": "none"}, "notes_on_the_results": {"notes": ["Holes, whose edge lies at the zone-boundary point k = (0.5, 0.5, 0): 2.94 mₑ at 7° from c, 13.5 at 7° from the normal to the bc plane and 130 along b, with a harmonic mean of 7.10. Their density-of-states mass, with all bands and valleys, is 13.8 mₑ. At the edge's own wavevector, the next band lies 0.34 eV lower. Among the states within 0.1 eV of the edge, that vertical distance falls to about 0.14 eV."]}, "run_times": {"this_property": ["r²SCAN single point with band energies, 5 runs (14 atoms, 63 k-points): from 7 s (bands at 86 k-points) to 13 s (bands at 295 k-points) on 16 vCPUs (AMD EPYC), summing to 50 s.", "BoltzTraP2, band interpolation and Boltzmann transport (14 atoms, 5 bands, 525 irreducible k-points): 11 s on 4 vCPUs (AMD EPYC).", "Together these used 14 vCPU-minutes."]}}